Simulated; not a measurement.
{"formula": "Cs2GaTiS4", "space_group": "Fddd", "property": "band gap", "method": {"name": "HSE06, without phonons or spin–orbit coupling", "program": "dft", "known_error": "In our tests on 44 magnetic insulators of 3d metals, HSE06 missed the measured gap, mostly an edge of absorption, by 0.7 eV on average, and was usually too wide."}, "notes": ["Whether the gap is direct is judged in the zone of the magnetic cell, which is twice as large as the crystal's primitive cell and folds its bands.", "HSE06 can hold up moments and open a false gap in a compound that is really a metal, as many with one d electron or a mixed valence are.", "The remaining notes are on the crystal's structure and ground state.", "r²SCAN+rVV10 can choose the wrong magnetic order, or give one to a crystal that really has none."], "values": {"band_gap_eV": 2.18, "gap_type": "indirect, but nearly direct", "least_direct_gap_eV": 2.19, "sizes_of_the_largest_moments_within_atomic_spheres_μB": {"Ti": 0.74}}, "structure": {"origin_choice": 2, "cell": {"a": 5.922, "b": 13.593, "c": 24.666}, "sites": [["Cs", "16g", 0.125, 0.125, 0.4489], ["Ga", "8a", 0.125, 0.125, 0.125], ["Ti", "8b", 0.125, 0.125, 0.625], ["S", "32h", 0.13, 0.2816, 0.9254]], "relaxed_in": "r²SCAN+rVV10", "starting_structure": "a calculated one from the Alexandria database"}, "ground_state": {"method": "r²SCAN+rVV10", "program": "dft", "energy_above_hull_meV_per_atom": 100, "band_gap_eV": 0.69, "magnetic_order": "antiferromagnetic"}, "run_times": {"this_property": ["HSE06 single point with band energies (32 atoms, 6 k-points, bands at 8 k-points, spin-polarised): 91 s on 32 vCPUs (Intel Xeon)."]}}